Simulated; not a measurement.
{"formula": "KAlBr4", "space_group": "Pnna", "property": "refractive index and optical absorption", "method": {"name": "r²SCAN+rVV10 by independent particles, moved to HSE06's gap, without excitons, local fields, phonons or spin–orbit coupling", "program": "dft", "known_error": "In our tests on 54 crystals with direct gaps over 1.2 eV, it missed the refractive index measured below the gap by 3% on average, while Abbe numbers were about a quarter too high, and absorption near the edge was often only half the measured."}, "notes": ["The onsets rest on HSE06's gap, which is too narrow in such halides, and leave out excitons, which lower a real edge and so take back part of that error. In our tests on five, that gap lay from 1.5 eV under the measured edge of absorption to 0.3 above it.", "The remaining notes are on the crystal's structure and ground state.", "The gap of a halide in r²SCAN+rVV10 is typically 25 to 35% too narrow, by our tests."], "values": {"refractive_index_at_long_wavelengths": 1.72, "electronic_permittivity": 2.96, "refractive_index_at_589_nm": 1.75, "birefringence_at_long_wavelengths": 0.006, "birefringence_at_589_nm": 0.006, "abbe_number": 38, "onset_of_direct_absorption_at_1_per_μm_eV": 5.73, "onset_above_band_gap_eV": 0.31, "onset_of_direct_absorption_at_10_per_μm_eV": 6.46, "direct_absorption_at_589_nm_per_μm": 0, "efficiency_of_an_ideal_solar_cell_0.5_μm_thick_by_direct_absorption_percent": 0.0}, "structure": {"cell": {"a": 7.622, "b": 10.12, "c": 10.104}, "sites": [["K", "4d", 0.1751, 0.25, 0.25], ["Al", "4c", 0.25, 0, 0.681], ["Br", "8e", 0.0112, 0.0458, 0.8156], ["Br", "8e", 0.1674, 0.6782, 0.9476]], "relaxed_in": "r²SCAN+rVV10", "starting_structure": "a guess, made by putting other elements into another crystal's structure, and relaxing or resizing it with learned potentials"}, "ground_state": {"method": "r²SCAN+rVV10", "program": "dft", "energy_above_hull_meV_per_atom": 0, "magnetic_order": "none"}, "notes_on_the_results": {"notes": ["Every transition is moved up by 0.61 eV, which makes the least direct gap 5.42 eV, as in HSE06. That is also its band gap.", "The transition across r²SCAN+rVV10's least direct gap, at Γ, is weak: its Kane energy 2|p|²/m is 0.14 eV, as a mean over polarisations (0.00 along a, 0.43 along b and 0.00 along c). The first transition at that point whose mean Kane energy is 1 eV or more lies 0.30 eV higher.", "Direct absorption that is under 1 per μm, but can still matter in a thick piece, begins at the least direct gap of 5.42 eV.", "The polarisations' onsets lie close together: their spread, from where one reaches 1 per μm to where all do, is 0.04 eV.", "Up to 12 eV, the mean ε₂, smoothed by 0.1 eV, has a peak of 6.0 at 9.0 eV."]}, "run_times": {"this_property": ["HSE06 single point with band energies (24 atoms, 8 k-points, bands at 4 k-points): 14 s on 32 vCPUs (AMD EPYC).", "r²SCAN+rVV10 single point with independent-particle optics (24 atoms, 24 k-points, 12-point k-mesh for the optics, 214 bands, k·p interpolation between the k-points): 2.3 min on 4 vCPUs (AMD EPYC).", "r²SCAN+rVV10 single point with independent-particle optics (24 atoms, 24 k-points, 1 k-point for the optics, 73 empty bands): 20 s on 16 vCPUs (AMD EPYC).", "Together these used 22 vCPU-minutes."]}}